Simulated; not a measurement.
{"material": "amorphous Sb₁₉As₁₅Se₆₆", "nominal_atomic_percent": {"As": 15.0, "Sb": 19.0, "Se": 66.0}, "how_its_cells_were_made": "A learned potential (a NEP) cooled 6 melts of about 100 atoms (starting temperature 1200 K) at 0.7 K/ps, under 0.3 GPa, and another, PET-MAD, annealed them. VASP, in r²SCAN+rVV10 without spin, then relaxed each glass's atoms and volume at 0 K. The melts were cooled under a load, which was chosen to bring six trial glasses near their measured densities. So fast a quench leaves more disorder than a real glass has, and the composition may really crystallise or unmix.", "cell": "Number 6 of 6. One cell's values scatter about the glass's.", "atoms_in_the_cell": {"As": 15, "Sb": 19, "Se": 66}, "structure": {"method": "A learned potential's quench, last relaxed in r²SCAN+rVV10 by our DFT code.", "cubic_cell_side_angstrom": 14.433, "positions_angstrom": {"As": [[10.45, 8.55, 12.79], [14.08, 13.38, 4.76], [13.41, 2.39, 5.51], [5.03, 9.46, 13.4], [14.39, 2.91, 9.5], [5.36, 1.76, 3.51], [0.06, 6.9, 4.94], [10.47, 13.17, 3.1], [3.79, 9.98, 4.91], [4.51, 13.62, 5.9], [2.18, 5.21, 1.27], [2.54, 13.24, 2.89], [11.9, 12.83, 9.39], [10.22, 9.47, 3.4], [0.82, 5.84, 7.89]], "Sb": [[9.5, 5.98, 2.01], [10.06, 6.49, 5.78], [9.84, 3.47, 13.28], [5.61, 13.15, 13.63], [12.61, 0.48, 13.46], [13.54, 10.82, 13.4], [13.72, 7.19, 12.8], [13.3, 4.62, 2.04], [1.83, 13.84, 13.6], [7.99, 13.72, 10.04], [4.17, 14.26, 9.81], [9.51, 12.25, 14.06], [6.14, 5.15, 5.21], [4.54, 2.38, 13.37], [6.96, 5.9, 12.09], [14.34, 10.21, 2.81], [1.15, 11.66, 9.59], [10.87, 2.0, 9.76], [6.39, 3.0, 9.59]], "Se": [[12.75, 8.63, 0.35], [7.59, 2.67, 2.98], [0.36, 3.25, 3.93], [5.12, 11.91, 4.29], [11.96, 12.2, 4.77], [6.44, 0.43, 5.15], [7.59, 1.65, 0.85], [8.8, 11.46, 3.41], [4.88, 6.7, 3.58], [4.25, 3.52, 4.79], [4.21, 4.06, 0.94], [11.17, 10.8, 12.1], [2.19, 6.13, 9.81], [9.66, 14.22, 6.59], [7.76, 13.76, 1.33], [0.16, 13.77, 2.4], [0.97, 11.34, 4.98], [5.9, 10.96, 0.6], [2.13, 13.66, 8.28], [12.52, 0.45, 8.41], [3.37, 12.17, 12.34], [10.17, 14.39, 12.72], [8.81, 1.63, 7.87], [5.71, 8.85, 3.98], [11.71, 12.39, 1.19], [8.37, 8.77, 11.48], [2.25, 6.95, 13.94], [11.51, 6.65, 3.58], [3.69, 0.02, 1.1], [8.46, 6.8, 8.51], [9.87, 12.31, 7.89], [1.14, 7.96, 3.09], [6.07, 12.86, 8.57], [5.06, 5.69, 7.57], [1.67, 10.69, 0.86], [9.23, 4.5, 11.02], [0.65, 4.8, 11.0], [4.19, 10.1, 7.34], [0.47, 9.31, 11.77], [8.76, 8.46, 1.73], [9.15, 8.88, 5.48], [4.45, 1.93, 8.31], [12.54, 2.76, 12.21], [11.45, 2.74, 2.12], [11.67, 7.34, 11.17], [13.42, 11.48, 8.12], [11.46, 1.84, 4.31], [13.98, 13.44, 11.74], [12.29, 3.88, 8.64], [2.15, 9.52, 8.29], [13.32, 8.7, 6.08], [7.58, 4.7, 14.27], [6.23, 7.66, 7.96], [9.06, 8.93, 9.25], [11.27, 5.49, 0.07], [2.31, 1.63, 12.24], [0.54, 3.85, 0.14], [12.09, 7.11, 7.29], [7.35, 11.98, 11.95], [2.17, 6.65, 6.1], [2.79, 0.46, 4.64], [6.83, 1.24, 11.44], [1.32, 3.47, 7.64], [3.25, 8.75, 0.66], [4.78, 4.3, 11.49], [6.07, 7.52, 14.22]]}}, "density": {"method": "The volume that VASP's r²SCAN+rVV10 gave after the learned potential's quench.", "known_error": "It was about 4% under the measured density in 32 chalcogenide glasses and films.", "g_per_cm3": 4.78}, "thermal_conductivity": {"method": "Calculated by the harmonic theory of Allen and Feldman, in r²SCAN+rVV10 without spin, by our plane-wave PAW DFT code. That relaxed the cell's atoms again at its volume, to 0.003 eV/Å, and found its force constants by perturbation theory, at 300 eV and Γ. They were interpolated to 4×4×4 wavevectors, with the long-ranged forces of the Born charges. A mode's diffusivity sums its couplings to the others by the heat flux, and we gave that sum's delta function a Gaussian's standard deviation of 0.34 meV, which is four spacings of the lower half of the modes. The modes have Bose–Einstein statistics, and the structure is frozen at every temperature. Anharmonicity, the long free paths of sound waves, any electrons' heat and a film's interfaces are left out.", "known_error": "It usually reads low, and it failed its check on changes. For about 35 chalcogenide glasses and films at room temperature, it gave a median of about 0.75 of the measured value, and 0.6 to 1.15 for eight in ten. Most bulk selenides read about 0.7, as did Ge₂Sb₂Te₅, the best-measured film, while one laboratory's films and two Te-rich glasses mostly read high. It followed the changes among bulk Ge–Ga–Se glasses, but among like tellurides it did worse than assuming none. Other temperatures are unchecked, and many such glasses soften or crystallise below 600 K.", "at_300_k_w_per_m_k": 0.161, "along_x_y_and_z_at_300_k_w_per_m_k": [0.177, 0.169, 0.138], "by_temperature_w_per_m_k": {"100 K": 0.147, "150 K": 0.155, "200 K": 0.159, "250 K": 0.16, "300 K": 0.161, "400 K": 0.162, "500 K": 0.163, "600 K": 0.163}}, "run_times": ["r²SCAN+rVV10 relaxation, perturbation theory with a field and Allen–Feldman sums in our DFT code (100 atoms): 1,303 s on 16 vCPUs (AMD EPYC)."]}